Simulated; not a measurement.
{"material": "amorphous SiO₂/largely crystalline HfO₂ with an oxide layer of 75% Sc and 25% Ta", "family": "dipole layers between amorphous silica and largely crystalline hafnia", "design": {"dopant": "Ta", "codopant": "Sc", "share": 75}, "added_cations_1e14_per_cm2": {"Sc": 5.44, "Ta": 1.81}, "method": "Learned potentials made this structure. NEP89 quenched the two films, and PET-MAD relaxed them, and then, with every mass set to 25 u, melted the middle of the stack at 5000 K, held it at 3200 K for 4.5 ps, cooled it to 1400 K in 9 ps and then to 100 K, and relaxed it. r²SCAN at 500 eV (PAW, Γ point, dipole correction) then relaxed it for up to 12 steps, towards 0.12 eV/Å. Atoms tagged 0 stayed where the potentials put them, and those tagged 2 moved as one body. The undoped stacks' and crystalline oxides' values were calculated beforehand in the DFT code, with the same PAW files. A threshold shift is the vacuum step of a blank, which is the same stack with a layer of HfO₂, less this stack's.", "check_against_measurements": "This method missed its check: for six elements, differences between mean shifts were 0.32 V off, where 0.25 was allowed and predicting no change gives 0.44. That supports a large change's direction, and not its size. The other quantities are unchecked. Measured with Sc alone, in other stacks: −0.05 V for a whole film of its oxide, with fixed charge taken out (Adachi et al., ECS Transactions 11(4), 157, 2007).", "limits": "There is no silicon channel, gate metal or fixed charge, and the layer was put at the interface by hand. The potentials have no explicit long-range electrostatics. PET-MAD's energies favour large dipoles more than r²SCAN's do, so it probably exaggerates differences between layers. The slab's free faces can set its gap. The melt's height is fixed by an assumed volume for each oxide, which the added thickness mostly repeats.", "note": "This is one small glass. Its step scatters from glass to glass by 0.6 to 1.2 V, depending on the layer, so only the mean of many is a prediction. A state's shares are as the DFT code divides it among the atoms, and another division would give other shares.", "zero_of_the_shifts": "The blank only adds HfO₂ to HfO₂, which should shift nothing, yet its vacuum step lies 0.26 ± 0.05 V from that of the stack with no layer, for an unknown cause. So the zero of these shifts is unsure by about that much, and those from the blank were mostly more negative than the measured ones. This layer's mean shift is negative from the blank and positive from the stack with no layer, so the calculation doesn't show which way it moves a threshold.", "threshold_shift_of_all_cells_V": {"mean": -0.131, "standard_error": 0.081, "cells": 126, "mean_from_the_stack_with_no_layer": 0.129}, "r2SCAN": {"vacuum_step_hafnia_less_silica_eV": -0.752, "slab_gap_eV": 2.449, "highest_filled_state_shares": {"O": 0.92, "Si": 0.02, "Hf": 0.0, "Sc": 0.06, "Ta": 0.0}, "lowest_empty_state_shares": {"O": 0.44, "Si": 0.56, "Hf": 0.0, "Sc": 0.0, "Ta": 0.0}, "threshold_shift_V": -0.418, "largest_force_left_eV_per_angstrom": 0.147, "dopants": {"Sc": {"effective_coordination_number": 4.36, "oxygen_bond_angstrom": 2.029, "share_of_its_oxygens_on_Si": 0.5, "share_of_its_oxygens_on_Hf": 0.45}, "Ta": {"effective_coordination_number": 4.37, "oxygen_bond_angstrom": 1.901, "share_of_its_oxygens_on_Si": 0.25, "share_of_its_oxygens_on_Hf": 0.5}}, "Si_O_Si_bridges": 41, "oxygens_on_one_Si": 14, "O_O_bonds": 0}, "structure_from_the_learned_potentials": {"cell_angstrom": [10.5, 10.5, 29.0], "elements": "O O O O O Si Si O O O O O O O Si O O Si O O O Si Si Si Si O O Si O O O Si O Si O O O O O O O Si O O O Si O Si O O Si Si O O Si O Si O O Si Si O O O Si O Si O O Si O Si Hf Hf Hf Hf Hf O O O O Hf O O Hf O Hf Hf Hf O O O O Hf O Hf O O O O O O O O O O O O O O O Hf Hf O Hf O Hf O O O Hf O Hf O O O O Hf O Hf O Hf Hf Hf O O O O O O O O O Hf O O O O O O O Sc Sc Sc O Ta Sc Sc Ta O O O O O O Sc", "tags": "1110111100111110000111101000101100000110110110000100000100101100011000012121212121222121221112221112222122112112122122121111221111112122122122111111111111111111111111", "positions_angstrom": [[2.396, 6.151, 12.436], [2.44, 7.712, 10.538], [2.888, 3.647, 12.364], [6.349, 4.383, 5.844], [7.422, 7.601, 11.856], [3.32, 7.403, 11.879], [2.043, 4.745, 11.638], [4.747, 6.802, 11.385], [3.03, 7.819, 6.197], [0.044, 4.913, 8.575], [10.35, 0.219, 10.088], [6.72, 4.956, 11.57], [1.021, 10.164, 12.527], [3.631, 1.993, 9.647], [2.905, 1.222, 10.851], [4.617, 9.996, 6.365], [5.6, 1.878, 5.851], [1.66, 4.864, 8.631], [2.139, 3.711, 7.599], [2.342, 4.709, 10.067], [5.894, 6.571, 13.754], [3.752, 2.581, 13.181], [2.476, 8.922, 9.501], [7.954, 4.515, 6.109], [6.318, 6.503, 11.34], [3.749, 8.804, 8.546], [10.024, 2.492, 7.53], [2.183, 3.877, 5.978], [5.919, 2.804, 10.371], [4.959, 3.397, 7.924], [9.867, 1.671, 12.485], [6.309, 3.368, 11.845], [3.728, 3.622, 5.548], [8.817, 10.15, 6.245], [9.662, 0.844, 5.513], [1.021, 2.878, 5.383], [1.15, 9.013, 8.543], [5.231, 3.216, 13.043], [6.532, 6.843, 9.668], [2.187, 6.271, 8.036], [9.938, 7.386, 12.361], [4.928, 9.753, 16.195], [5.723, 0.973, 8.323], [9.327, 8.375, 9.891], [2.768, 10.214, 10.366], [6.803, 7.678, 8.396], [1.872, 5.429, 5.569], [10.202, 9.527, 9.027], [5.679, 7.827, 7.227], [1.443, 1.849, 11.052], [5.149, 3.364, 6.296], [10.038, 2.383, 5.902], [9.385, 9.998, 7.746], [8.171, 4.303, 7.724], [5.798, 0.552, 6.741], [3.684, 1.216, 12.286], [9.48, 3.697, 8.472], [8.848, 3.365, 5.362], [7.57, 2.569, 12.39], [4.233, 8.568, 7.031], [8.943, 8.321, 11.507], [9.134, 3.301, 9.975], [7.244, 10.468, 6.361], [8.555, 5.945, 5.592], [9.135, 7.288, 6.311], [7.595, 3.045, 15.321], [5.1, 2.294, 9.095], [8.223, 7.359, 7.67], [0.26, 7.228, 6.489], [1.817, 6.752, 6.524], [8.934, 8.699, 5.51], [0.324, 0.74, 11.572], [0.86, 1.409, 23.201], [2.457, 4.946, 19.447], [3.454, 3.16, 22.116], [10.336, 8.283, 19.398], [8.703, 6.66, 22.093], [7.158, 2.565, 17.836], [2.338, 4.908, 21.821], [6.207, 7.581, 18.799], [7.583, 4.91, 21.809], [2.057, 3.38, 16.028], [4.825, 3.164, 23.59], [7.267, 10.154, 23.626], [6.119, 1.408, 23.213], [8.859, 10.1, 20.013], [3.455, 6.661, 22.114], [0.292, 6.102, 13.598], [8.701, 10.159, 22.092], [2.012, 3.157, 23.638], [9.71, 1.406, 18.278], [0.834, 6.247, 19.466], [4.275, 9.47, 17.723], [6.12, 4.909, 23.21], [10.07, 3.159, 23.568], [0.864, 4.907, 23.203], [0.909, 3.538, 19.519], [5.794, 8.488, 15.684], [4.461, 2.475, 17.527], [4.865, 1.416, 21.631], [4.865, 8.41, 21.63], [7.268, 6.66, 23.624], [2.01, 6.66, 23.63], [3.624, 10.157, 20.039], [7.584, 8.409, 21.806], [10.112, 1.413, 21.612], [0.132, 3.252, 16.035], [8.67, 3.135, 20.052], [10.112, 8.413, 21.613], [1.829, 4.972, 14.864], [2.364, 4.849, 17.452], [6.121, 8.407, 23.208], [9.009, 4.413, 15.766], [7.268, 3.161, 23.626], [0.864, 8.41, 23.201], [3.533, 6.701, 19.887], [3.453, 10.163, 22.113], [4.824, 10.163, 23.585], [6.084, 0.676, 19.275], [2.009, 10.16, 23.634], [2.115, 9.97, 17.313], [8.84, 6.677, 19.925], [4.287, 1.47, 19.277], [1.31, 7.77, 14.609], [10.071, 6.661, 23.568], [4.824, 6.661, 23.59], [3.524, 3.239, 20.014], [4.632, 8.36, 19.501], [1.396, 8.039, 17.514], [1.912, 6.562, 16.214], [3.173, 2.376, 14.665], [9.789, 4.812, 19.508], [8.701, 3.16, 22.093], [0.631, 1.424, 19.488], [2.336, 1.412, 21.818], [10.112, 4.908, 21.615], [5.24, 4.305, 15.758], [2.339, 8.413, 21.82], [4.862, 4.914, 21.63], [1.014, 9.901, 19.234], [10.068, 10.165, 23.567], [7.583, 1.409, 21.815], [10.15, 6.34, 15.631], [7.95, 1.345, 19.319], [9.26, 4.768, 13.771], [7.254, 6.136, 16.214], [2.221, 1.363, 18.143], [8.589, 9.298, 14.703], [9.209, 8.302, 17.742], [8.737, 9.806, 12.013], [3.49, 8.545, 12.94], [6.86, 8.603, 13.923], [9.312, 3.492, 11.94], [10.005, 8.582, 15.81], [6.415, 10.334, 13.372], [5.517, 6.149, 15.486], [7.842, 6.867, 18.037], [8.137, 0.647, 13.345], [6.044, 2.535, 16.403], [3.84, 6.814, 16.134], [8.927, 5.029, 17.77], [0.49, 4.692, 11.981], [5.807, 0.636, 16.076], [3.433, 10.0, 15.564], [0.847, 10.134, 15.838], [2.14, 9.551, 13.989]]}, "structure_after_r2SCAN": {"cell_angstrom": [10.5, 10.5, 29.0], "elements": "O O O O O Si Si O O O O O O O Si O O Si O O O Si Si Si Si O O Si O O O Si O Si O O O O O O O Si O O O Si O Si O O Si Si O O Si O Si O O Si Si O O O Si O Si O O Si O Si Hf Hf Hf Hf Hf O O O O Hf O O Hf O Hf Hf Hf O O O O Hf O Hf O O O O O O O O O O O O O O O Hf Hf O Hf O Hf O O O Hf O Hf O O O O Hf O Hf O Hf Hf Hf O O O O O O O O O Hf O O O O O O O Sc Sc Sc O Ta Sc Sc Ta O O O O O O Sc", "tags": "1110111100111110000111101000101100000110110110000100000100101100011000012121212121222121221112221112222122112112122122121111221111112122122122111111111111111111111111", "positions_angstrom": [[2.399, 6.195, 12.433], [2.326, 7.79, 10.553], [2.66, 3.659, 12.398], [6.349, 4.383, 5.844], [7.381, 7.829, 11.911], [3.268, 7.466, 11.838], [1.99, 4.826, 11.6], [4.651, 6.885, 11.241], [3.03, 7.819, 6.197], [0.044, 4.913, 8.575], [10.308, 0.306, 9.982], [6.704, 5.109, 11.545], [0.964, 10.216, 12.378], [3.714, 2.077, 9.74], [2.881, 1.268, 10.841], [4.617, 9.996, 6.365], [5.6, 1.878, 5.851], [1.66, 4.864, 8.631], [2.139, 3.711, 7.599], [2.375, 4.732, 10.054], [5.822, 6.777, 13.415], [3.691, 2.688, 13.128], [2.473, 8.966, 9.488], [7.954, 4.515, 6.109], [6.212, 6.668, 11.645], [3.749, 8.804, 8.546], [10.024, 2.492, 7.53], [2.183, 3.877, 5.978], [6.057, 2.873, 10.304], [4.959, 3.397, 7.924], [9.886, 1.788, 12.433], [6.324, 3.516, 11.773], [3.728, 3.622, 5.548], [8.817, 10.15, 6.245], [9.662, 0.844, 5.513], [1.021, 2.878, 5.383], [1.15, 9.013, 8.543], [5.128, 3.371, 12.848], [6.552, 7.109, 9.783], [2.187, 6.271, 8.036], [9.86, 7.514, 12.434], [4.666, 10.113, 16.005], [5.723, 0.973, 8.323], [9.368, 8.407, 9.93], [2.811, 10.272, 10.313], [6.803, 7.678, 8.396], [1.872, 5.429, 5.569], [10.202, 9.527, 9.027], [5.679, 7.827, 7.227], [1.41, 1.893, 10.926], [5.149, 3.364, 6.296], [10.038, 2.383, 5.902], [9.385, 9.998, 7.746], [8.171, 4.303, 7.724], [5.798, 0.552, 6.741], [3.568, 1.273, 12.327], [9.48, 3.697, 8.472], [8.848, 3.365, 5.362], [7.564, 2.777, 12.443], [4.233, 8.568, 7.031], [8.916, 8.452, 11.526], [9.134, 3.287, 9.966], [7.244, 10.468, 6.361], [8.555, 5.945, 5.592], [9.135, 7.288, 6.311], [7.468, 3.249, 15.435], [5.155, 2.315, 9.103], [8.223, 7.359, 7.67], [0.26, 7.228, 6.489], [1.817, 6.752, 6.524], [8.934, 8.699, 5.51], [0.259, 0.821, 11.462], [0.622, 1.788, 23.01], [2.26, 5.246, 19.354], [3.216, 3.538, 21.926], [10.274, 8.415, 19.138], [8.465, 7.038, 21.902], [6.46, 3.112, 17.896], [2.1, 5.286, 21.63], [6.01, 8.023, 18.694], [7.345, 5.289, 21.618], [2.17, 3.476, 16.124], [4.587, 3.542, 23.399], [7.029, 10.532, 23.436], [5.881, 1.786, 23.022], [8.604, 10.714, 19.842], [3.217, 7.04, 21.923], [0.278, 6.169, 13.563], [8.463, 10.538, 21.901], [1.774, 3.535, 23.447], [9.146, 1.863, 17.948], [0.617, 6.502, 19.243], [4.001, 9.784, 17.515], [5.882, 5.288, 23.019], [9.832, 3.537, 23.377], [0.626, 5.285, 23.012], [0.637, 3.822, 19.329], [5.47, 8.86, 15.379], [3.953, 2.776, 17.204], [4.627, 1.794, 21.44], [4.627, 8.788, 21.439], [7.03, 7.038, 23.433], [1.772, 7.038, 23.439], [3.264, 10.518, 19.816], [7.346, 8.787, 21.615], [9.874, 1.791, 21.421], [0.184, 3.389, 16.111], [8.409, 3.482, 19.869], [9.874, 8.792, 21.422], [1.779, 5.12, 14.866], [2.332, 5.108, 17.397], [5.883, 8.785, 23.017], [9.088, 4.445, 15.758], [7.03, 3.539, 23.435], [0.626, 8.789, 23.01], [3.293, 7.067, 19.705], [3.215, 10.541, 21.922], [4.586, 10.541, 23.394], [5.706, 0.881, 19.062], [1.771, 10.538, 23.443], [1.843, 10.253, 17.147], [8.656, 7.013, 19.732], [3.948, 1.784, 19.029], [1.2, 7.886, 14.531], [9.833, 7.039, 23.377], [4.586, 7.039, 23.399], [3.315, 3.561, 19.815], [4.388, 8.748, 19.324], [1.279, 8.277, 17.448], [1.769, 6.708, 16.16], [3.286, 2.596, 14.667], [9.545, 5.096, 19.325], [8.463, 3.539, 21.902], [0.064, 1.708, 19.194], [2.098, 1.79, 21.627], [9.874, 5.286, 21.424], [5.064, 4.664, 15.544], [2.101, 8.792, 21.629], [4.624, 5.292, 21.439], [0.611, 10.242, 18.935], [9.83, 10.544, 23.376], [7.345, 1.787, 21.624], [10.055, 6.447, 15.582], [7.497, 1.748, 19.16], [9.31, 4.768, 13.768], [6.904, 6.681, 16.074], [1.803, 1.695, 17.884], [8.388, 9.557, 14.584], [9.075, 8.498, 17.552], [8.757, 9.979, 11.933], [3.463, 8.592, 12.922], [6.677, 8.954, 13.741], [9.321, 3.606, 11.902], [9.815, 8.715, 15.611], [6.357, 10.684, 13.155], [5.304, 6.501, 15.226], [7.588, 7.198, 17.916], [8.14, 0.837, 13.263], [5.762, 2.904, 16.239], [3.684, 7.096, 15.987], [8.633, 5.301, 17.595], [0.414, 4.898, 11.834], [5.577, 0.975, 15.989], [3.183, 10.381, 15.377], [0.615, 10.257, 15.64], [2.036, 9.631, 13.859]]}, "run_times": ["melt and quench of 2 cells with the learned potential PET-MAD, 64 runs (166 atoms): 2,144 to 5,477 s each on 4 vCPUs (AMD EPYC, Intel Xeon).", "r²SCAN relaxation, 127 runs (166 atoms): 121 to 1,001 s each on 16 vCPUs (AMD EPYC, Intel Xeon).", "HSE06 single point, 4 runs (166 atoms): 422 to 528 s each on 16 vCPUs (AMD EPYC)."]}